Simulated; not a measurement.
{"material": "amorphous SiSnO₄ on Ga₂AsSb", "family": "amorphous insulators on silicon, germanium and other cubic channels", "design": {"channel": "Ga2AsSb", "host": "Sn", "guest": "Si", "share": 0.5, "nitrogen": 0}, "what": "one periodic stack of amorphous SiSnO₄ and Ga₂AsSb(001), with two interfaces", "formula": "Ga48Sn26As20O116Sb20Si26", "method": "A stack is periodic, with two abrupt interfaces on Ga₂AsSb(001), and has no native oxide, interlayer, hydrogen or fixed charge. Both of the channel's faces end in Ga. The insulator has just enough extra anions to take the electrons of the faces' cut bonds. The channel is an unstrained, ordered cell of eight atoms, and not a random alloy. The insulator was melted and quenched between the faces by the learned potential PET-MAD, with every mass set to 25 u, under restraints that keep the channel whole, its back bonds free of anions, the anions apart and the film unpolarised. Then r²SCAN relaxed it for up to about eight steps at one k-point, with the channel's inner planes held, and lined up the two sides by the potentials at their atoms. The insulator's edges are medians over 6 cells of the glass alone, which PET-MAD quenched and r²SCAN relaxed. They are from PBE0 with 1/ε∞ of exact exchange, in one snapshot of PET-MAD's zero-point and 300 K vibrations. The channel's edges are HSE06's at r²SCAN's lattice, with the valence edge raised as spin–orbit coupling raises r²SCAN's. The code is our DFT code, but for the channel's lattice and spin–orbit shift and the glass's ε∞, which are VASP's.", "check_against_measurements": {"summary": "This method failed its check, against internal photoemission from one group on 12 channels and photoemission from seven groups on silicon. Between channels, a change in the insulator's conduction edge over the channel's valence edge was 0.68 eV off (root mean square), where 0.5 was allowed and predicting no change gives 0.70. A change of insulator was 0.69 eV off for electrons, against 0.64, and 0.87 for holes, against 0.92. Without silica, both were about twice as far off as predicting no change. Against internal photoemission, the conduction edges of insulators other than silica lay 0.5 eV too low on silicon, on average, and 0.5 eV too high on germanium. Barriers for holes were 0.7 eV too high on average, and Al₂O₃'s and HfO₂'s on silicon 0.9 to 2.3 eV too high. Nine of the alloy channels weren't compared, SiGe among them. The channel's gap, which the barrier for electrons subtracts, is unchecked, as are the density, the permittivity and the bonds.", "properties": {}}, "caveats": ["The potential feels no long-range field, and it sets where the ions near the interface end up, and so the interface's dipole. Melting eight pairs again in r²SCAN moved their mean barriers by up to 0.7 eV, and the standard errors leave that out.", "A stack has a gap if r²SCAN gives it over 0.3 eV at its one k-point. The others are averaged in, and the mean is unsound if they are the majority.", "By our own rule, a cell is partly crystallised if its cations' strongest Bragg peak is over half a perfect crystal's. Glassy ones have 0.15 to 0.4 of it, and some lie between.", "The hybrid's gaps of these glasses can miss those of real films by about 2 eV either way. Silica's is 9.9 eV against a measured 8.9 (Afanas'ev and Stesmans, 2000)."], "this_stack": {"electron_barrier_ev": null, "hole_barrier_ev": null, "r2scan_gap_at_one_k_point_ev": 0.111}, "mean_of_all_stacks": {"electron_barrier_ev": null, "hole_barrier_ev": null, "percent_with_a_gap": 10.0}, "partly_crystallised": false, "strongest_bragg_peak_of_the_cations": 0.207, "mean_atom_of_the_channel_faces": {"bonds_to_insulator_anions": 2.375, "bonds_to_insulator_cations": 0.062, "bonds_along_the_face": 0.0, "share_with_under_four_bonds": 0.0}, "largest_force_left_ev_angstrom": 0.886, "quench_ps": 13.8, "structure_from_learned_potential": {"lattice_angstrom": [[11.814, 0.0, 0.0], [0.0, 11.814, 0.0], [0.0, 0.0, 34.686]], "sites_fractional": [["Ga", 0.0608, 0.01, 0.4153], ["Ga", 0.2613, 0.2669, 0.4257], ["Ga", 0.0271, 0.4358, 0.4411], ["Ga", 0.2599, 0.7794, 0.4149], ["Ga", 0.4882, 0.9827, 0.4285], ["Ga", 0.8234, 0.2904, 0.4339], ["Ga", 0.5051, 0.4619, 0.4171], ["Ga", 0.7432, 0.7982, 0.4439], ["As", 0.1328, 0.3763, 0.3825], ["Sb", 0.3822, 0.1274, 0.3841], ["As", 0.1349, 0.874, 0.3707], ["Sb", 0.3828, 0.6209, 0.3828], ["As", 0.6401, 0.3584, 0.3785], ["Sb", 0.8822, 0.1223, 0.3871], ["As", 0.6249, 0.872, 0.3869], ["Sb", 0.8428, 0.6185, 0.3951], ["Ga", 0.0095, 0.25, 0.3424], ["Ga", 0.2519, 0.0114, 0.3375], ["Ga", 0.9978, 0.7327, 0.3431], ["Ga", 0.2424, 0.5058, 0.3407], ["Ga", 0.5135, 0.2489, 0.3396], ["Ga", 0.7393, 0.0023, 0.3437], ["Ga", 0.5133, 0.7484, 0.3417], ["Ga", 0.7339, 0.5008, 0.3406], ["As", 0.125, 0.125, 0.298], ["Sb", 0.375, 0.375, 0.298], ["As", 0.125, 0.625, 0.298], ["Sb", 0.375, 0.875, 0.298], ["As", 0.625, 0.125, 0.298], ["Sb", 0.875, 0.375, 0.298], ["As", 0.625, 0.625, 0.298], ["Sb", 0.875, 0.875, 0.298], ["Ga", 0.0087, 0.0, 0.2554], ["Ga", 0.2413, 0.25, 0.2554], ["Ga", 0.0087, 0.5, 0.2554], ["Ga", 0.2413, 0.75, 0.2554], ["Ga", 0.5087, 0.0, 0.2554], ["Ga", 0.7413, 0.25, 0.2554], ["Ga", 0.5087, 0.5, 0.2554], ["Ga", 0.7413, 0.75, 0.2554], ["As", 0.125, 0.375, 0.2129], ["Sb", 0.375, 0.125, 0.2129], ["As", 0.125, 0.875, 0.2129], ["Sb", 0.375, 0.625, 0.2129], ["As", 0.625, 0.375, 0.2129], ["Sb", 0.875, 0.125, 0.2129], ["As", 0.625, 0.875, 0.2129], ["Sb", 0.875, 0.625, 0.2129], ["Ga", 0.0087, 0.25, 0.1703], ["Ga", 0.2413, 0.0, 0.1703], ["Ga", 0.0087, 0.75, 0.1703], ["Ga", 0.2413, 0.5, 0.1703], ["Ga", 0.5087, 0.25, 0.1703], ["Ga", 0.7413, 0.0, 0.1703], ["Ga", 0.5087, 0.75, 0.1703], ["Ga", 0.7413, 0.5, 0.1703], ["As", 0.125, 0.125, 0.1277], ["Sb", 0.375, 0.375, 0.1277], ["As", 0.125, 0.625, 0.1277], ["Sb", 0.375, 0.875, 0.1277], ["As", 0.625, 0.125, 0.1277], ["Sb", 0.875, 0.375, 0.1277], ["As", 0.625, 0.625, 0.1277], ["Sb", 0.875, 0.875, 0.1277], ["Ga", 0.002, 0.0113, 0.0857], ["Ga", 0.2365, 0.2521, 0.081], ["Ga", 0.0059, 0.5065, 0.0837], ["Ga", 0.2536, 0.7359, 0.0861], ["Ga", 0.5055, 0.004, 0.0858], ["Ga", 0.7521, 0.241, 0.0835], ["Ga", 0.5092, 0.4996, 0.0822], ["Ga", 0.7463, 0.7427, 0.0853], ["As", 0.1251, 0.3957, 0.0411], ["Sb", 0.3746, 0.1221, 0.0408], ["As", 0.1337, 0.877, 0.0575], ["Sb", 0.3779, 0.6201, 0.0371], ["As", 0.6349, 0.3689, 0.044], ["Sb", 0.8946, 0.1413, 0.0367], ["As", 0.6292, 0.8757, 0.0493], ["Sb", 0.875, 0.6262, 0.0387], ["Ga", 0.0131, 0.3528, 0.9816], ["Ga", 0.2519, 0.9599, 0.0071], ["Ga", 0.0115, 0.7873, 0.0114], ["Ga", 0.2292, 0.5068, 0.9819], ["Ga", 0.5378, 0.2253, 0.0023], ["Ga", 0.7295, 0.0171, 0.01], ["Ga", 0.5422, 0.7413, 0.0031], ["Ga", 0.7438, 0.4814, 0.9944], ["O", 0.1494, 0.2502, 0.8649], ["Si", 0.9093, 0.728, 0.8963], ["Sn", 0.404, 0.1185, 0.633], ["Sn", 0.3537, 0.4559, 0.7629], ["O", 0.2899, 0.6258, 0.9549], ["O", 0.9648, 0.3032, 0.4633], ["Sn", 0.8031, 0.3796, 0.9113], ["O", 0.7376, 0.4994, 0.5928], ["O", 0.2268, 0.4583, 0.6308], ["Sn", 0.1215, 0.8026, 0.5379], ["O", 0.3934, 0.291, 0.6399], ["O", 0.0561, 0.91, 0.4549], ["Si", 0.9654, 0.5669, 0.7818], ["Sn", 0.6032, 0.1734, 0.4943], ["O", 0.5657, 0.7927, 0.9519], ["O", 0.3926, 0.3739, 0.4407], ["O", 0.9485, 0.7692, 0.7017], ["Sn", 0.3369, 0.4923, 0.8646], ["O", 0.6987, 0.2936, 0.467], ["O", 0.4919, 0.4441, 0.697], ["O", 0.6069, 0.3221, 0.6042], ["O", 0.0098, 0.6373, 0.9027], ["O", 0.275, 0.3185, 0.5756], ["O", 0.9194, 0.8145, 0.9317], ["O", 0.7134, 0.3721, 0.864], ["Si", 0.9063, 0.8025, 0.8102], ["Sn", 0.154, 0.9255, 0.7941], ["O", 0.9276, 0.7977, 0.8566], ["Sn", 0.1077, 0.3878, 0.8358], ["Si", 0.9724, 0.1882, 0.6219], ["O", 0.2394, 0.9541, 0.7456], ["O", 0.052, 0.5342, 0.8155], ["O", 0.1435, 0.0787, 0.8137], ["O", 0.2102, 0.7956, 0.9122], ["O", 0.4435, 0.211, 0.5011], ["O", 0.312, 0.3077, 0.7424], ["Sn", 0.6123, 0.5455, 0.7207], ["O", 0.3618, 0.0844, 0.6859], ["O", 0.6936, 0.7313, 0.4878], ["O", 0.6064, 0.0906, 0.9891], ["O", 0.6857, 0.5807, 0.8264], ["O", 0.5665, 0.6467, 0.5657], ["O", 0.1, 0.3624, 0.695], ["O", 0.2679, 0.4151, 0.8186], ["Sn", 0.1491, 0.9749, 0.6197], ["O", 0.4765, 0.5013, 0.8313], ["Sn", 0.0731, 0.465, 0.6522], ["O", 0.7762, 0.9302, 0.6864], ["Sn", 0.1729, 0.1415, 0.9365], ["Sn", 0.5604, 0.3414, 0.6598], ["O", 0.7076, 0.16, 0.5373], ["Si", 0.2305, 0.7508, 0.956], ["O", 0.5132, 0.1121, 0.5827], ["O", 0.1937, 0.8245, 0.8353], ["O", 0.5313, 0.9242, 0.7322], ["Si", 0.053, 0.5104, 0.9104], ["O", 0.5411, 0.4145, 0.5233], ["Si", 0.3294, 0.3901, 0.6122], ["O", 0.7847, 0.6742, 0.8997], ["O", 0.9812, 0.1917, 0.6679], ["O", 0.5157, 0.7226, 0.8227], ["O", 0.4882, 0.9559, 0.6305], ["O", 0.911, 0.4652, 0.6402], ["O", 0.5868, 0.1589, 0.6586], ["O", 0.3954, 0.3956, 0.9041], ["O", 0.4424, 0.9167, 0.802], ["O", 0.6952, 0.4609, 0.6677], ["O", 0.5091, 0.2996, 0.9586], ["O", 0.7891, 0.8685, 0.8014], ["O", 0.1532, 0.0483, 0.8901], ["O", 0.8783, 0.4695, 0.4248], ["Sn", 0.2894, 0.1501, 0.7315], ["Sn", 0.787, 0.7603, 0.6884], ["O", 0.0542, 0.2491, 0.9472], ["O", 0.0147, 0.0649, 0.6082], ["O", 0.819, 0.2169, 0.9166], ["Si", 0.3826, 0.3182, 0.9419], ["Si", 0.4836, 0.8447, 0.8394], ["O", 0.6515, 0.6279, 0.9896], ["O", 0.834, 0.909, 0.4613], ["O", 0.3875, 0.8503, 0.8719], ["O", 0.302, 0.3752, 0.9746], ["Si", 0.3242, 0.8197, 0.4845], ["O", 0.1233, 0.155, 0.7254], ["Sn", 0.6958, 0.4737, 0.4904], ["Sn", 0.5761, 0.7553, 0.5254], ["O", 0.1534, 0.0418, 0.98], ["O", 0.6991, 0.4826, 0.941], ["O", 0.7865, 0.6582, 0.6435], ["Sn", 0.7074, 0.9831, 0.8287], ["Si", 0.5608, 0.6059, 0.8423], ["Si", 0.4938, 0.7993, 0.7107], ["O", 0.0821, 0.4883, 0.9564], ["O", 0.7433, 0.6452, 0.7262], ["O", 0.2325, 0.7354, 0.4644], ["O", 0.4351, 0.4729, 0.604], ["O", 0.4171, 0.1057, 0.7648], ["O", 0.9285, 0.2721, 0.7334], ["Si", 0.137, 0.3068, 0.5664], ["O", 0.934, 0.9165, 0.9964], ["Si", 0.873, 0.1118, 0.8947], ["Sn", 0.0761, 0.1876, 0.4859], ["O", 0.1112, 0.7312, 0.9774], ["Si", 0.0531, 0.6852, 0.7084], ["O", 0.1305, 0.8345, 0.5927], ["O", 0.1364, 0.6397, 0.5395], ["Si", 0.2692, 0.7786, 0.8707], ["Sn", 0.7082, 0.4209, 0.8101], ["Sn", 0.5791, 0.4835, 0.5748], ["Sn", 0.58, 0.9711, 0.9334], ["Si", 0.102, 0.125, 0.8554], ["O", 0.311, 0.8408, 0.9797], ["Si", 0.157, 0.5218, 0.5172], ["O", 0.0137, 0.2948, 0.8017], ["O", 0.5831, 0.0314, 0.4662], ["O", 0.4361, 0.7561, 0.4976], ["O", 0.5901, 0.535, 0.4518], ["O", 0.0278, 0.589, 0.7413], ["O", 0.9567, 0.4261, 0.8928], ["O", 0.7659, 0.0421, 0.8763], ["Sn", 0.6909, 0.1783, 0.5928], ["Sn", 0.628, 0.9787, 0.6683], ["Si", 0.2354, 0.8647, 0.7077], ["O", 0.9316, 0.0345, 0.9282], ["O", 0.8446, 0.2152, 0.6087], ["Sn", 0.6483, 0.6477, 0.9309], ["O", 0.3304, 0.1925, 0.9338], ["Sn", 0.3777, 0.3635, 0.4989], ["O", 0.9727, 0.8557, 0.5214], ["O", 0.2938, 0.4979, 0.515], ["O", 0.9564, 0.0711, 0.4933], ["Si", 0.5001, 0.0024, 0.7711], ["O", 0.0927, 0.6199, 0.67], ["O", 0.6857, 0.0063, 0.6092], ["O", 0.611, 0.4369, 0.7639], ["O", 0.8746, 0.4589, 0.7776], ["O", 0.7842, 0.2748, 0.7934], ["O", 0.3632, 0.8224, 0.6983], ["O", 0.5596, 0.8985, 0.5541], ["O", 0.2219, 0.2891, 0.4776], ["O", 0.9631, 0.1269, 0.86], ["O", 0.0921, 0.5233, 0.4762], ["O", 0.505, 0.6783, 0.7309], ["O", 0.3603, 0.8952, 0.4449], ["Si", 0.558, 0.9811, 0.5894], ["O", 0.7495, 0.9461, 0.96], ["O", 0.1091, 0.1969, 0.5412], ["O", 0.1635, 0.4759, 0.8849], ["Si", 0.0377, 0.2454, 0.7062], ["O", 0.8937, 0.6758, 0.7943], ["O", 0.5909, 0.8069, 0.6766], ["Si", 0.9513, 0.9359, 0.4837], ["O", 0.593, 0.9033, 0.8597], ["O", 0.1004, 0.4229, 0.545], ["Si", 0.9032, 0.3166, 0.7761], ["O", 0.2584, 0.8834, 0.5192], ["O", 0.3007, 0.6506, 0.8617], ["O", 0.0021, 0.8713, 0.787], ["O", 0.6186, 0.0523, 0.7882], ["O", 0.8632, 0.3897, 0.9721], ["Si", 0.8867, 0.9289, 0.9531], ["O", 0.1418, 0.1312, 0.4355], ["O", 0.2706, 0.075, 0.6036], ["O", 0.0619, 0.2924, 0.6068], ["O", 0.1611, 0.7602, 0.7245], ["O", 0.544, 0.6217, 0.8888], ["Si", 0.7867, 0.5231, 0.6358], ["O", 0.1734, 0.9249, 0.6724]]}, "structure_after_r2scan": {"lattice_angstrom": [[11.814, 0.0, 0.0], [0.0, 11.814, 0.0], [0.0, 0.0, 34.686]], "sites_fractional": [["Ga", 0.0547, 0.0112, 0.4141], ["Ga", 0.2515, 0.2636, 0.4257], ["Ga", 0.0217, 0.434, 0.4413], ["Ga", 0.2507, 0.7838, 0.4144], ["Ga", 0.481, 0.9783, 0.4275], ["Ga", 0.8133, 0.2994, 0.4329], ["Ga", 0.4962, 0.4663, 0.4205], ["Ga", 0.7297, 0.8016, 0.4469], ["As", 0.1283, 0.3776, 0.3826], ["Sb", 0.3791, 0.1285, 0.3848], ["As", 0.1289, 0.8748, 0.3687], ["Sb", 0.3784, 0.6241, 0.3837], ["As", 0.6322, 0.3653, 0.3792], ["Sb", 0.8749, 0.1264, 0.3871], ["As", 0.6207, 0.8685, 0.387], ["Sb", 0.8369, 0.6202, 0.3965], ["Ga", 0.008, 0.249, 0.3425], ["Ga", 0.2516, 0.0124, 0.3378], ["Ga", 0.9918, 0.7283, 0.3436], ["Ga", 0.2419, 0.5052, 0.3412], ["Ga", 0.5124, 0.2473, 0.3401], ["Ga", 0.7376, 0.0008, 0.344], ["Ga", 0.5107, 0.7463, 0.3415], ["Ga", 0.7354, 0.5024, 0.341], ["As", 0.125, 0.125, 0.298], ["Sb", 0.375, 0.375, 0.298], ["As", 0.125, 0.625, 0.298], ["Sb", 0.375, 0.875, 0.298], ["As", 0.625, 0.125, 0.298], ["Sb", 0.875, 0.375, 0.298], ["As", 0.625, 0.625, 0.298], ["Sb", 0.875, 0.875, 0.298], ["Ga", 0.0087, 0.0, 0.2554], ["Ga", 0.2413, 0.25, 0.2554], ["Ga", 0.0087, 0.5, 0.2554], ["Ga", 0.2413, 0.75, 0.2554], ["Ga", 0.5087, 0.0, 0.2554], ["Ga", 0.7413, 0.25, 0.2554], ["Ga", 0.5087, 0.5, 0.2554], ["Ga", 0.7413, 0.75, 0.2554], ["As", 0.125, 0.375, 0.2129], ["Sb", 0.375, 0.125, 0.2129], ["As", 0.125, 0.875, 0.2129], ["Sb", 0.375, 0.625, 0.2129], ["As", 0.625, 0.375, 0.2129], ["Sb", 0.875, 0.125, 0.2129], ["As", 0.625, 0.875, 0.2129], ["Sb", 0.875, 0.625, 0.2129], ["Ga", 0.0087, 0.25, 0.1703], ["Ga", 0.2413, 0.0, 0.1703], ["Ga", 0.0087, 0.75, 0.1703], ["Ga", 0.2413, 0.5, 0.1703], ["Ga", 0.5087, 0.25, 0.1703], ["Ga", 0.7413, 0.0, 0.1703], ["Ga", 0.5087, 0.75, 0.1703], ["Ga", 0.7413, 0.5, 0.1703], ["As", 0.125, 0.125, 0.1277], ["Sb", 0.375, 0.375, 0.1277], ["As", 0.125, 0.625, 0.1277], ["Sb", 0.375, 0.875, 0.1277], ["As", 0.625, 0.125, 0.1277], ["Sb", 0.875, 0.375, 0.1277], ["As", 0.625, 0.625, 0.1277], ["Sb", 0.875, 0.875, 0.1277], ["Ga", 0.9956, 0.0175, 0.0866], ["Ga", 0.2359, 0.254, 0.0817], ["Ga", 0.0043, 0.5085, 0.0834], ["Ga", 0.2419, 0.7422, 0.0865], ["Ga", 0.5041, 0.006, 0.0855], ["Ga", 0.7488, 0.244, 0.0838], ["Ga", 0.507, 0.4955, 0.0815], ["Ga", 0.7475, 0.7413, 0.0856], ["As", 0.1252, 0.3968, 0.0404], ["Sb", 0.3714, 0.1242, 0.0404], ["As", 0.1254, 0.8833, 0.0576], ["Sb", 0.3863, 0.6451, 0.0359], ["As", 0.6295, 0.3662, 0.0424], ["Sb", 0.8929, 0.1483, 0.0356], ["As", 0.6347, 0.8801, 0.0497], ["Sb", 0.8725, 0.6254, 0.0374], ["Ga", 0.0058, 0.3429, 0.9817], ["Ga", 0.2472, 0.965, 0.0086], ["Ga", 0.0044, 0.7901, 0.0117], ["Ga", 0.2164, 0.4914, 0.9813], ["Ga", 0.5328, 0.2223, 0.0009], ["Ga", 0.733, 0.0197, 0.0086], ["Ga", 0.5546, 0.7536, 0.0009], ["Ga", 0.7402, 0.479, 0.9947], ["O", 0.1446, 0.2439, 0.8612], ["Si", 0.9023, 0.7161, 0.896], ["Sn", 0.3783, 0.1099, 0.6365], ["Sn", 0.3243, 0.4379, 0.7582], ["O", 0.2963, 0.6226, 0.9713], ["O", 0.9557, 0.3023, 0.4624], ["Sn", 0.7952, 0.3763, 0.912], ["O", 0.709, 0.492, 0.5963], ["O", 0.203, 0.4455, 0.6364], ["Sn", 0.113, 0.8001, 0.538], ["O", 0.372, 0.2826, 0.6427], ["O", 0.0535, 0.9107, 0.4534], ["Si", 0.9465, 0.5565, 0.7812], ["Sn", 0.5918, 0.169, 0.4922], ["O", 0.57, 0.7945, 0.9492], ["O", 0.3837, 0.3747, 0.4417], ["O", 0.9236, 0.7601, 0.7038], ["Sn", 0.3294, 0.4798, 0.8622], ["O", 0.6898, 0.2926, 0.4674], ["O", 0.4674, 0.4246, 0.7022], ["O", 0.5865, 0.309, 0.6093], ["O", 0.0123, 0.6354, 0.9007], ["O", 0.252, 0.312, 0.5793], ["O", 0.9035, 0.8045, 0.9311], ["O", 0.6942, 0.3802, 0.8674], ["Si", 0.8905, 0.7944, 0.8097], ["Sn", 0.1457, 0.9065, 0.7985], ["O", 0.9059, 0.7869, 0.8562], ["Sn", 0.0954, 0.3816, 0.834], ["Si", 0.9475, 0.1833, 0.6218], ["O", 0.2147, 0.9374, 0.7466], ["O", 0.038, 0.527, 0.8138], ["O", 0.144, 0.0663, 0.812], ["O", 0.2181, 0.78, 0.9177], ["O", 0.4319, 0.204, 0.4986], ["O", 0.268, 0.29, 0.7436], ["Sn", 0.5891, 0.5334, 0.7239], ["O", 0.3082, 0.0724, 0.6853], ["O", 0.6864, 0.7416, 0.4924], ["O", 0.604, 0.0874, 0.9885], ["O", 0.6743, 0.5797, 0.8238], ["O", 0.5397, 0.634, 0.5644], ["O", 0.0644, 0.35, 0.6981], ["O", 0.2555, 0.411, 0.8159], ["Sn", 0.1284, 0.9696, 0.622], ["O", 0.4713, 0.4958, 0.8315], ["Sn", 0.0447, 0.4517, 0.6548], ["O", 0.7485, 0.9209, 0.6897], ["Sn", 0.167, 0.1326, 0.9352], ["Sn", 0.5375, 0.3237, 0.6647], ["O", 0.6867, 0.1517, 0.5371], ["Si", 0.232, 0.7469, 0.9629], ["O", 0.4908, 0.1049, 0.5859], ["O", 0.1799, 0.8046, 0.8403], ["O", 0.5051, 0.9177, 0.729], ["Si", 0.0467, 0.5052, 0.9085], ["O", 0.525, 0.4027, 0.5265], ["Si", 0.3055, 0.3816, 0.6162], ["O", 0.7876, 0.6446, 0.9015], ["O", 0.9436, 0.1881, 0.6678], ["O", 0.5019, 0.7183, 0.8216], ["O", 0.4632, 0.9489, 0.6341], ["O", 0.8817, 0.4513, 0.6429], ["O", 0.5472, 0.1444, 0.6678], ["O", 0.386, 0.3824, 0.9015], ["O", 0.4218, 0.9081, 0.7997], ["O", 0.6659, 0.4535, 0.6708], ["O", 0.507, 0.2891, 0.9555], ["O", 0.7767, 0.8639, 0.7987], ["O", 0.1498, 0.0426, 0.888], ["O", 0.873, 0.4669, 0.4237], ["Sn", 0.2501, 0.1304, 0.7342], ["Sn", 0.7618, 0.7514, 0.6911], ["O", 0.0557, 0.248, 0.9456], ["O", 0.9964, 0.0616, 0.6093], ["O", 0.8201, 0.2131, 0.9125], ["Si", 0.3791, 0.3087, 0.9403], ["Si", 0.4711, 0.8416, 0.8376], ["O", 0.6469, 0.6275, 0.9894], ["O", 0.8316, 0.9079, 0.4583], ["O", 0.3777, 0.8468, 0.8711], ["O", 0.3058, 0.3713, 0.9739], ["Si", 0.3153, 0.8189, 0.4837], ["O", 0.0855, 0.1363, 0.7244], ["Sn", 0.6819, 0.4646, 0.4955], ["Sn", 0.5607, 0.7511, 0.5276], ["O", 0.1462, 0.0284, 0.977], ["O", 0.6859, 0.4728, 0.9427], ["O", 0.7628, 0.6488, 0.6463], ["Sn", 0.6949, 0.9826, 0.8243], ["Si", 0.5514, 0.6043, 0.8419], ["Si", 0.4677, 0.7855, 0.7094], ["O", 0.0764, 0.4823, 0.9544], ["O", 0.7167, 0.6372, 0.7288], ["O", 0.2251, 0.7337, 0.4632], ["O", 0.4098, 0.4664, 0.6072], ["O", 0.3935, 0.0976, 0.7617], ["O", 0.8925, 0.2548, 0.7355], ["Si", 0.1159, 0.3053, 0.5681], ["O", 0.9298, 0.916, 0.9936], ["Si", 0.868, 0.1057, 0.89], ["Sn", 0.0649, 0.1873, 0.4855], ["O", 0.1081, 0.7271, 0.9804], ["Si", 0.027, 0.6732, 0.7081], ["O", 0.1128, 0.8334, 0.5923], ["O", 0.1301, 0.6381, 0.5401], ["Si", 0.2664, 0.7662, 0.8746], ["Sn", 0.6919, 0.4156, 0.8126], ["Sn", 0.5528, 0.474, 0.5784], ["Sn", 0.579, 0.9773, 0.9335], ["Si", 0.099, 0.1179, 0.8531], ["O", 0.3105, 0.8402, 0.985], ["Si", 0.1462, 0.5182, 0.5189], ["O", 0.0044, 0.2897, 0.7983], ["O", 0.5801, 0.0266, 0.4641], ["O", 0.4308, 0.7571, 0.4946], ["O", 0.5818, 0.5333, 0.4565], ["O", 0.0028, 0.5723, 0.7393], ["O", 0.9472, 0.4243, 0.8913], ["O", 0.7585, 0.0419, 0.871], ["Sn", 0.6684, 0.1694, 0.592], ["Sn", 0.599, 0.9702, 0.6736], ["Si", 0.2089, 0.8498, 0.7083], ["O", 0.9266, 0.0245, 0.9226], ["O", 0.8237, 0.2081, 0.6047], ["Sn", 0.6447, 0.6394, 0.9306], ["O", 0.324, 0.1836, 0.9334], ["Sn", 0.3651, 0.3569, 0.4994], ["O", 0.9663, 0.8509, 0.5191], ["O", 0.2822, 0.4893, 0.5177], ["O", 0.949, 0.0683, 0.4919], ["Si", 0.4776, 0.9959, 0.7691], ["O", 0.0601, 0.6107, 0.6683], ["O", 0.6616, 0.0034, 0.6132], ["O", 0.602, 0.4191, 0.7647], ["O", 0.8555, 0.4487, 0.7789], ["O", 0.7712, 0.2661, 0.8005], ["O", 0.3372, 0.8102, 0.6979], ["O", 0.5389, 0.889, 0.5588], ["O", 0.2112, 0.2865, 0.4778], ["O", 0.9604, 0.1185, 0.8558], ["O", 0.0838, 0.5201, 0.4774], ["O", 0.4787, 0.6658, 0.7305], ["O", 0.3494, 0.8971, 0.4443], ["Si", 0.5348, 0.974, 0.5936], ["O", 0.7465, 0.9509, 0.9582], ["O", 0.0895, 0.1987, 0.5412], ["O", 0.1558, 0.4676, 0.8827], ["Si", 0.0012, 0.2315, 0.7076], ["O", 0.8796, 0.6692, 0.7924], ["O", 0.5662, 0.7942, 0.6762], ["Si", 0.947, 0.9333, 0.482], ["O", 0.5809, 0.9045, 0.8553], ["O", 0.0845, 0.4235, 0.5472], ["Si", 0.8835, 0.3065, 0.7783], ["O", 0.2505, 0.8794, 0.5192], ["O", 0.3031, 0.6394, 0.8667], ["O", 0.9921, 0.863, 0.7893], ["O", 0.5995, 0.044, 0.7835], ["O", 0.8586, 0.3858, 0.9711], ["Si", 0.8814, 0.925, 0.9503], ["O", 0.1329, 0.1338, 0.4345], ["O", 0.2508, 0.0658, 0.604], ["O", 0.0367, 0.2896, 0.6079], ["O", 0.1381, 0.7423, 0.7245], ["O", 0.5408, 0.6248, 0.8881], ["Si", 0.7599, 0.5137, 0.6392], ["O", 0.1409, 0.9051, 0.6733]]}, "definitions": "The barrier for holes is the channel's valence edge less the insulator's, and that for electrons is the insulator's conduction edge less the channel's. By our own rule, the glass's valence edge passes over one filled level for every 20 anions, which in oxides usually puts it 0.2 to 0.7 eV under the highest, and with nitrogen can put it further. Its conduction edge passes over up to as many empty levels that are spread over fewer than ten atoms.", "notes_on_the_results": {"why_null": "Most of this design's stacks have no gap, so charge can cross their interfaces and pin the line-up. The mean barriers are left null, as are those of each stack with no gap."}, "run_times": ["r²SCAN and HSE06 on the channel's crystal in our DFT code (8 atoms): 91 s on 16 vCPUs (AMD EPYC).", "melt, quench and vibrations of the glass with PET-MAD, 6 runs (114 atoms): 2,376 to 2,597 s each on 4 vCPUs (AMD EPYC).", "r²SCAN relaxation of the glass in our DFT code, 6 runs (114 atoms): 171 to 1,532 s each on 16 vCPUs (AMD EPYC, Intel Xeon).", "levels of the glass in our DFT code, once with HSE06 and twice with dielectric-dependent PBE0, 6 runs (114 atoms): 334 to 746 s each on 16 vCPUs (AMD EPYC, Intel Xeon).", "melt and quench of the insulator on the channel with PET-MAD, 10 runs (256 atoms): 455 to 1,346 s each on 16 vCPUs (AMD EPYC, Intel Xeon).", "r²SCAN relaxation of the stack in our DFT code, 10 runs (256 atoms): 299 to 738 s each on 16 vCPUs (AMD EPYC, Intel Xeon)."]}